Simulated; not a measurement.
{"formula": "BaMnFeF7", "space_group": "C2/c", "property": "Bader charges", "method": {"name": "r²SCAN+U (U = 1.7 eV on Mn and 2.5 eV on Fe), with Bader's analysis of the density", "program": "our DFT code", "known_error": "In our tests on over 100 crystals, our DFT code's and VASP's mean charges of an element differed by 0.01 e in the median, and by about 0.3 e at most, in perchlorates, where our DFT code's match a calculation with all the electrons."}, "notes": ["A Bader charge is not an oxidation state: in a salt it's usually smaller, and in an alloy it also counts how the atoms share the space.", "Our own script averages the atoms' charges, and gives any maximum of the density on a bond between two like atoms of a non-metal or metalloid to those atoms.", "The remaining notes are on the crystal's structure and ground state.", "In our tests on five chlorides and bromides, the gap in r²SCAN with a U was up to 1.5 eV too narrow. We have tested no fluoride, whose gap may be several eV too narrow.", "r²SCAN+U can choose the wrong magnetic order, or give one to a crystal that really has none."], "values": {"mean_charges_e": {"Ba": 1.77, "Mn": 1.68, "Fe": 2.11, "F": -0.79}, "mean_basin_volumes_Å3": {"Ba": 23.3, "Mn": 10.0, "Fe": 7.2, "F": 13.5}}, "structure": {"cell": {"a": 13.796, "b": 5.317, "c": 14.74, "beta": 90.86}, "sites": [["Ba", "8f", 0.1905, 0.4537, 0.121], ["Mn", "4a", 0, 0, 0], ["Mn", "4e", 0, 0.9577, 0.25], ["Fe", "8f", 0.1184, 0.5001, 0.3742], ["F", "8f", 0.008, 0.3785, 0.6607], ["F", "8f", 0.0539, 0.0952, 0.1279], ["F", "8f", 0.0803, 0.3288, 0.4837], ["F", "8f", 0.1201, 0.2123, 0.2957], ["F", "8f", 0.1286, 0.1956, 0.9533], ["F", "8f", 0.1682, 0.2887, 0.7767], ["F", "8f", 0.25, 0.0612, 0.5869]], "relaxed_in": "r²SCAN+U (U = 1.7 eV on Mn and 2.5 eV on Fe)", "starting_structure": "a measured one from the Crystallography Open Database"}, "ground_state": {"method": "r²SCAN+U", "program": "our DFT code", "energy_above_hull_meV_per_atom": 0, "magnetic_order": "ferrimagnetic"}, "run_times": {"this_property": ["Our DFT code, r²SCAN+U single point with Bader charges (40 atoms, 80 k-points, spin-polarised): 1.7 min on 16 vCPUs (AMD EPYC)."]}}